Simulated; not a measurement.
{"formula": "C6H6N2S", "space_group": "P2_1/c", "property": "band gap under pressure", "method": {"name": "r²SCAN+rVV10, from cells of slightly less and more volume with the shape and atoms relaxed, at 0 K", "program": "dft", "known_error": "In our tests of r²SCAN on nine mostly stiff crystals without moments, the gap's dE/d ln V was on average 1.0 eV from the measured one and its dE/dP 7 meV per GPa, though a soft crystal's error per GPa can be many times that."}, "notes": ["Its molecules, chains or layers are only weakly bound to one another, so the modulus, and any slope per GPa, is rough.", "The remaining notes are on the crystal's structure and ground state.", "In a crystal of molecules, the gap in r²SCAN+rVV10 was typically 35 to 45% narrower than by G₀W₀ in our tests."], "caution": "Some of these results are doubtful; see the notes after them.", "values": {"gap_slope_with_pressure_meV_per_GPa": 9.0, "gap_slope_with_log_volume_eV": -0.11, "least_direct_gap_slope_with_log_volume_eV": 0.06, "hydrostatic_bulk_modulus_GPa": 12.5}, "structure": {"cell": {"a": 5.724, "b": 7.379, "c": 15.293, "beta": 107.02}, "sites": [["C", "4e", 0.0102, 0.2223, 0.0793], ["C", "4e", 0.0535, 0.0386, 0.1218], ["C", "4e", 0.0819, 0.2528, 0.8449], ["C", "4e", 0.1368, 0.0833, 0.8852], ["C", "4e", 0.1597, 0.7064, 0.2009], ["C", "4e", 0.3373, 0.6628, 0.7042], ["H", "4e", 0.2122, 0.5765, 0.2336], ["H", "4e", 0.2044, 0.0657, 0.5492], ["H", "4e", 0.225, 0.1479, 0.3502], ["H", "4e", 0.3226, 0.0458, 0.9219], ["H", "4e", 0.3741, 0.2523, 0.6044], ["H", "4e", 0.5277, 0.6917, 0.7392], ["N", "4e", 0.2109, 0.1873, 0.5819], ["N", "4e", 0.2875, -0.0003, 0.1658], ["S", "4e", 0.271, 0.6939, 0.9676]], "relaxed_in": "r²SCAN+rVV10", "starting_structure": "a measured one from the Crystallography Open Database"}, "ground_state": {"method": "r²SCAN+rVV10", "program": "dft", "energy_above_hull_meV_per_atom": 187, "band_gap_eV": 2.45, "magnetic_order": "none"}, "notes_on_the_results": {"notes": ["With 2% less and more volume (steps of 0.02 in ln V), and the shape and atoms relaxed, the pressure changes by +0.27 and −0.23 GPa, which is a bulk modulus of 12.5 GPa. Each 1% of volume changes a by 0.22%, b by 0.13% and c by 0.64%, and the angles too.", "The r²SCAN+rVV10 gap changes by +2 meV when squeezed and by −2 meV when stretched, so dE/d ln V is −0.11 eV and dE/dP is 9.0 meV per GPa.", "The least direct gap changes by −1 meV when squeezed and by +1 meV when stretched, so its dE/d ln V is 0.06 eV and its dE/dP is −5.0 meV per GPa.", "A slope of under 1 eV in the volume is within the method's error, so even its sign is unsure.", "The remaining notes are on the crystal's structure and ground state.", "Its volume ends 8% smaller than in the measured structure from which it began. The calculation leaves out thermal and zero-point expansion."]}, "run_times": {"this_property": ["r²SCAN+rVV10 relaxation in a fixed cell, 9 runs (60 atoms, 60 k-points): from 23 s (1 step) to 79 s (8 steps) on 16 vCPUs (Intel Xeon), summing to 7.8 min.", "r²SCAN+rVV10 single point with band energies, 3 runs (60 atoms, 16 k-points): from 13 s (bands at 49 k-points) to 22 s (bands at 34 k-points) on 16 vCPUs, summing to 55 s.", "Together these used 2.3 vCPU-hours."]}}